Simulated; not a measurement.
{"material": "CuZn(110) on Ti-ended Ti₂AlN(0001) (211 MAX structure)", "family": "metal films on conducting carbides and nitrides", "design": {"metal": "CuZn(110)", "substrate": "Ti2AlN(0001):Ti"}, "interface": "CuZn(110) on Ti-ended Ti₂AlN(0001) (211 MAX structure)", "metal_structure": "caesium chloride", "model": "A clean film on a clean face, at 0 K. It is strained to a common cell with at least six of its atoms to a layer, and never to a smaller one or a multiple of that, even where the two lattices match, so it usually meets the face at many different sites. The work of adhesion is the work to part them, or twice the metal's surface energy if that is less. The contact angle follows from it by the Young–Dupré equation.", "method": "r²SCAN+rVV10 with PAW at 450 eV, in the DFT code. The learned potential PET-MAD searched for the face's reconstruction and the film's placing, and DFT relaxed the lowest that it found, with the ceramic's lower half held and the film's outer layers rigid. There is no dipole correction. Each material's crystal and surface energy, and an insulator's band edges, were calculated once beforehand, and aren't among this design's timed runs.", "check_against_measurements": {"summary": "The work of adhesion was compared with published wetting, mostly read at second hand (Samsonov 1980, Xiao 1996, Nicholas 1998, Frage 2002, and others). Nearly all is of liquid drops, whose works were divided by 0.78, the median ratio of the liquids' measured tensions to the calculated surface energies. Only six pairs on these crystals were scored, too few for a verdict. Changes between Ag, Cu, Co and Ni on TiN were 0.89 J/m² off, against 1.68 for predicting none. The one change of substrate was 2.7 J/m² off, against a single doubtful angle for Co on ZrN, so the least change is supported only for a change of metal. On TiN and TiC, Ag, Cu, Co and Sn came out 0.5 to 1.2 J/m² too high. Pairs that reacted in the laboratory or were disputed were left out, though some are allowed here, such as Co on TiC. The angle was not scored, and the height is unchecked. Those six are all on the rock salt structure. Two that were found later, Cu on Mo₂C and Ag on Ti₂SnC, were missed by 0.1 and 0.2 J/m². The second was calculated to wet fully, so its value is just twice silver's surface energy. The other structures are unchecked, as are films of Sb, Bi and compounds.", "properties": {"work of adhesion": {"bar": "missed, with an error in a change of 1.30 J/m² where at most 0.45 was allowed, on 4 independent changes where 8 were needed", "least_change_taken_as_resolved": "1.5 J/m²"}}}, "warnings": ["This face's ending names its highest atoms, or an ionic crystal's highest cation, which needn't make up its whole outer plane.", "The film is perfectly ordered, and none of its elements is let gather at a face. Its contact angle is only formal."], "caution": "Some of these results are doubtful; see the notes after them.", "work_of_adhesion_J_per_m2": 3.23, "work_to_part_J_per_m2": 4.13, "work_to_part_before_sides_relax_J_per_m2": 4.46, "work_to_part_by_PET_MAD_J_per_m2": 3.88, "given_back_as_sides_relax_J_per_m2": {"film": 0.3, "ceramic": 0.03}, "contact_angle_degrees": 0, "metal_surface_energy_J_per_m2": 1.61, "ceramic_surface_energy_mean_of_both_faces_J_per_m2": 2.55, "first_layer_above_highest_ceramic_atom_angstrom": 2.15, "first_layer_to_nearest_ceramic_atom": {"Cu–Al": {"least_angstrom": 6.84, "mean_angstrom": 6.88, "film_atoms": 6, "film_atoms_near_the_least": 6, "near_means_within_angstrom": 0.35}, "Cu–Ti": {"least_angstrom": 2.5, "mean_angstrom": 2.56, "film_atoms": 6, "film_atoms_near_the_least": 6, "near_means_within_angstrom": 0.35}, "Cu–N": {"least_angstrom": 3.4, "mean_angstrom": 3.49, "film_atoms": 6, "film_atoms_near_the_least": 6, "near_means_within_angstrom": 0.35}, "Zn–Al": {"least_angstrom": 6.88, "mean_angstrom": 6.92, "film_atoms": 6, "film_atoms_near_the_least": 6, "near_means_within_angstrom": 0.35}, "Zn–Ti": {"least_angstrom": 2.61, "mean_angstrom": 2.66, "film_atoms": 6, "film_atoms_near_the_least": 6, "near_means_within_angstrom": 0.35}, "Zn–N": {"least_angstrom": 3.41, "mean_angstrom": 3.54, "film_atoms": 6, "film_atoms_near_the_least": 6, "near_means_within_angstrom": 0.35}}, "in_the_top_angstrom_of_a_cell_of_the_bare_face": "1 Ti", "area_angstrom2": 76.4, "film_principal_strains": [0.0433, 0.0223], "angle_as_laid_between_film_shortest_in_plane_bond_and_face_shortest_repeat_degrees": 19.1, "k_mesh": [5, 2, 1], "crystals": ["Ti₂AlN is indexed in P63/mmc, with a = 2.971 Å, c = 13.601 Å, as DFT relaxed it. It started from the Materials Project's entry mp-4978, which PET-MAD relaxed first.", "CuZn is indexed in Pm-3m, with a = 2.906 Å, as DFT relaxed it. It started from the Crystallography Open Database's entry 9008814, which PET-MAD relaxed first."], "structure_relaxed_by_PET_MAD": {"cell_angstrom": [[-0.0, 5.146, 0.0], [-14.855, 0.0, 0.0], [0.0, 0.0, 30.725]], "elements": ["Al", "Al", "Al", "Al", "Al", "Al", "Al", "Al", "Al", "Al", "Ti", "Ti", "Ti", "Ti", "Ti", "Ti", "Ti", "Ti", "Ti", "Ti", "N", "N", "N", "N", "N", "N", "N", "N", "N", "N", "Ti", "Ti", "Ti", "Ti", "Ti", "Ti", "Ti", "Ti", "Ti", "Ti", "Al", "Al", "Al", "Al", "Al", "Al", "Al", "Al", "Al", "Al", "Ti", "Ti", "Ti", "Ti", "Ti", "Ti", "Ti", "Ti", "Ti", "Ti", "N", "N", "N", "N", "N", "N", "N", "N", "N", "N", "Ti", "Ti", "Ti", "Ti", "Ti", "Ti", "Ti", "Ti", "Ti", "Ti", "Zn", "Zn", "Zn", "Zn", "Zn", "Zn", "Cu", "Cu", "Cu", "Cu", "Cu", "Cu", "Zn", "Zn", "Zn", "Zn", "Zn", "Zn", "Cu", "Cu", "Cu", "Cu", "Cu", "Cu", "Zn", "Zn", "Zn", "Zn", "Zn", "Zn", "Cu", "Cu", "Cu", "Cu", "Cu", "Cu", "Zn", "Zn", "Zn", "Zn", "Zn", "Zn", "Cu", "Cu", "Cu", "Cu", "Cu", "Cu"], "positions_angstrom": [[-11.884, 1.715, 5.5], [-13.369, 4.288, 5.5], [-8.913, 1.715, 5.5], [-10.398, 4.288, 5.5], [-5.942, 1.715, 5.5], [-7.427, 4.288, 5.5], [-2.971, 1.715, 5.5], [-4.456, 4.288, 5.5], [0.0, 1.715, 5.5], [-1.485, 4.288, 5.5], [-10.398, 0.858, 7.725], [-11.884, 3.43, 7.725], [-7.427, 0.858, 7.725], [-8.913, 3.43, 7.725], [-4.456, 0.858, 7.725], [-5.942, 3.43, 7.725], [-1.485, 0.858, 7.725], [-2.971, 3.43, 7.725], [-13.369, 0.858, 7.725], [0.0, 3.43, 7.725], [-11.884, 5.146, 8.906], [-13.369, 2.573, 8.906], [-8.913, 5.146, 8.906], [-10.398, 2.573, 8.906], [-5.942, 5.146, 8.906], [-7.427, 2.573, 8.906], [-2.971, 5.146, 8.906], [-4.456, 2.573, 8.906], [0.0, 5.146, 8.906], [-1.485, 2.573, 8.906], [-11.884, 1.715, 10.068], [-13.369, 4.288, 10.068], [-8.913, 1.715, 10.068], [-10.398, 4.288, 10.068], [-5.942, 1.715, 10.068], [-7.427, 4.288, 10.068], [-2.971, 1.715, 10.068], [-4.456, 4.288, 10.068], [-0.0, 1.715, 10.068], [-1.486, 4.288, 10.068], [-10.397, 0.864, 12.295], [-11.886, 3.429, 12.293], [-7.423, 0.866, 12.299], [-8.908, 3.439, 12.296], [-4.454, 0.86, 12.301], [-5.937, 3.44, 12.301], [-1.488, 0.852, 12.299], [-2.973, 3.429, 12.301], [-13.375, 0.856, 12.295], [-0.008, 3.423, 12.296], [-11.892, 1.713, 14.534], [-13.377, 4.275, 14.533], [-8.912, 1.727, 14.539], [-10.398, 4.291, 14.53], [-5.939, 1.728, 14.555], [-7.418, 4.309, 14.55], [-2.965, 1.701, 14.542], [-4.452, 4.294, 14.546], [-0.002, 1.694, 14.534], [-1.494, 4.265, 14.539], [-11.892, 5.134, 15.65], [-13.369, 2.563, 15.696], [-8.917, 5.162, 15.678], [-10.402, 2.579, 15.675], [-5.954, 5.176, 15.71], [-7.419, 2.597, 15.678], [-2.971, 5.128, 15.711], [-4.461, 2.576, 15.688], [0.013, 5.117, 15.683], [-1.49, 2.536, 15.704], [-10.429, 0.85, 16.821], [-11.875, 3.438, 16.834], [-7.476, 0.913, 16.874], [-8.902, 3.438, 16.822], [-4.452, 0.858, 16.847], [-5.924, 3.477, 16.865], [-1.448, 0.789, 16.846], [-2.995, 3.389, 16.862], [-13.352, 0.836, 16.86], [-0.018, 3.383, 16.833], [-4.256, 4.548, 19.069], [-2.542, 6.826, 19.081], [-7.312, 8.025, 19.091], [-11.745, 4.985, 19.103], [-9.72, 7.196, 19.06], [-14.776, 6.92, 19.007], [-4.959, 7.283, 19.082], [-1.711, 4.16, 19.041], [-6.632, 5.278, 19.121], [-12.294, 7.486, 19.122], [-9.285, 4.698, 19.026], [-14.114, 4.442, 19.03], [-5.851, 6.485, 21.199], [-3.341, 8.291, 21.104], [-8.177, 4.854, 21.181], [-13.222, 6.364, 21.142], [-10.737, 8.476, 21.08], [-15.634, 5.04, 21.127], [-3.341, 5.702, 21.168], [-15.761, 7.633, 21.147], [-5.774, 3.876, 21.11], [-10.61, 5.894, 21.116], [-8.36, 7.436, 21.234], [-13.196, 3.774, 21.177], [-4.566, 4.871, 23.17], [-2.09, 6.586, 23.17], [-7.041, 8.301, 23.17], [-11.993, 4.871, 23.17], [-9.517, 6.586, 23.17], [-14.469, 8.301, 23.17], [-4.566, 7.444, 23.17], [-2.09, 4.013, 23.17], [-7.041, 5.728, 23.17], [-11.993, 7.444, 23.17], [-9.517, 4.013, 23.17], [-14.469, 5.728, 23.17], [-5.804, 6.586, 25.225], [-3.328, 8.301, 25.225], [-8.279, 4.871, 25.225], [-13.231, 6.586, 25.225], [-10.755, 8.301, 25.225], [-15.707, 4.871, 25.225], [-3.328, 5.728, 25.225], [-15.707, 7.444, 25.225], [-5.804, 4.013, 25.225], [-10.755, 5.728, 25.225], [-8.279, 7.444, 25.225], [-13.231, 4.013, 25.225]]}, "structure_relaxed_by_DFT": {"cell_angstrom": [[-0.0, 5.146, 0.0], [-14.855, 0.0, 0.0], [0.0, 0.0, 30.725]], "elements": ["Al", "Al", "Al", "Al", "Al", "Al", "Al", "Al", "Al", "Al", "Ti", "Ti", "Ti", "Ti", "Ti", "Ti", "Ti", "Ti", "Ti", "Ti", "N", "N", "N", "N", "N", "N", "N", "N", "N", "N", "Ti", "Ti", "Ti", "Ti", "Ti", "Ti", "Ti", "Ti", "Ti", "Ti", "Al", "Al", "Al", "Al", "Al", "Al", "Al", "Al", "Al", "Al", "Ti", "Ti", "Ti", "Ti", "Ti", "Ti", "Ti", "Ti", "Ti", "Ti", "N", "N", "N", "N", "N", "N", "N", "N", "N", "N", "Ti", "Ti", "Ti", "Ti", "Ti", "Ti", "Ti", "Ti", "Ti", "Ti", "Zn", "Zn", "Zn", "Zn", "Zn", "Zn", "Cu", "Cu", "Cu", "Cu", "Cu", "Cu", "Zn", "Zn", "Zn", "Zn", "Zn", "Zn", "Cu", "Cu", "Cu", "Cu", "Cu", "Cu", "Zn", "Zn", "Zn", "Zn", "Zn", "Zn", "Cu", "Cu", "Cu", "Cu", "Cu", "Cu", "Zn", "Zn", "Zn", "Zn", "Zn", "Zn", "Cu", "Cu", "Cu", "Cu", "Cu", "Cu"], "positions_angstrom": [[-11.884, 1.715, 5.5], [-13.369, 4.288, 5.5], [-8.913, 1.715, 5.5], [-10.398, 4.288, 5.5], [-5.942, 1.715, 5.5], [-7.427, 4.288, 5.5], [-2.971, 1.715, 5.5], [-4.456, 4.288, 5.5], [0.0, 1.715, 5.5], [-1.485, 4.288, 5.5], [-10.398, 0.858, 7.725], [-11.884, 3.43, 7.725], [-7.427, 0.858, 7.725], [-8.913, 3.43, 7.725], [-4.456, 0.858, 7.725], [-5.942, 3.43, 7.725], [-1.485, 0.858, 7.725], [-2.971, 3.43, 7.725], [-13.369, 0.858, 7.725], [0.0, 3.43, 7.725], [-11.884, 5.146, 8.906], [-13.369, 2.573, 8.906], [-8.913, 5.146, 8.906], [-10.398, 2.573, 8.906], [-5.942, 5.146, 8.906], [-7.427, 2.573, 8.906], [-2.971, 5.146, 8.906], [-4.456, 2.573, 8.906], [0.0, 5.146, 8.906], [-1.485, 2.573, 8.906], [-11.884, 1.715, 10.068], [-13.369, 4.288, 10.068], [-8.913, 1.715, 10.068], [-10.398, 4.288, 10.068], [-5.942, 1.715, 10.068], [-7.427, 4.288, 10.068], [-2.971, 1.715, 10.068], [-4.456, 4.288, 10.068], [0.0, 1.715, 10.068], [-1.486, 4.288, 10.068], [-10.395, 0.865, 12.296], [-11.881, 3.433, 12.294], [-7.426, 0.866, 12.3], [-8.906, 3.44, 12.298], [-4.458, 0.857, 12.302], [-5.943, 3.434, 12.302], [-1.486, 0.847, 12.302], [-2.973, 3.424, 12.304], [-13.368, 0.853, 12.297], [-0.004, 3.422, 12.3], [-11.882, 1.725, 14.532], [-13.368, 4.28, 14.534], [-8.909, 1.731, 14.537], [-10.393, 4.3, 14.529], [-5.95, 1.728, 14.554], [-7.425, 4.318, 14.55], [-2.966, 1.699, 14.541], [-4.457, 4.293, 14.543], [0.004, 1.697, 14.536], [-1.489, 4.265, 14.543], [-11.89, 5.146, 15.671], [-13.363, 2.566, 15.714], [-8.917, 5.168, 15.711], [-10.399, 2.588, 15.703], [-5.957, 5.179, 15.729], [-7.414, 2.604, 15.699], [-2.968, 5.122, 15.725], [-4.463, 2.572, 15.693], [0.019, 5.118, 15.698], [-1.489, 2.532, 15.718], [-10.434, 0.854, 16.83], [-11.878, 3.448, 16.854], [-7.483, 0.927, 16.906], [-8.898, 3.435, 16.829], [-4.449, 0.864, 16.846], [-5.913, 3.48, 16.868], [-1.442, 0.78, 16.856], [-2.996, 3.379, 16.867], [-13.347, 0.843, 16.866], [-0.018, 3.391, 16.843], [-4.216, 4.558, 19.05], [-2.558, 6.77, 19.07], [-7.298, 8.067, 19.094], [-11.756, 4.978, 19.091], [-9.656, 7.124, 19.048], [-14.778, 6.937, 19.009], [-4.953, 7.315, 19.05], [-1.668, 4.059, 19.026], [-6.587, 5.288, 19.102], [-12.254, 7.444, 19.105], [-9.343, 4.623, 19.037], [-14.095, 4.472, 19.016], [-5.864, 6.51, 21.169], [-3.335, 8.313, 21.068], [-8.163, 4.891, 21.139], [-13.227, 6.307, 21.094], [-10.726, 8.466, 21.036], [-15.646, 5.061, 21.084], [-3.374, 5.726, 21.159], [-15.774, 7.654, 21.13], [-5.771, 3.885, 21.078], [-10.609, 5.892, 21.094], [-8.361, 7.475, 21.214], [-13.178, 3.712, 21.136], [-4.562, 4.873, 23.127], [-2.086, 6.588, 23.127], [-7.038, 8.303, 23.127], [-11.989, 4.873, 23.127], [-9.514, 6.588, 23.127], [-14.465, 8.303, 23.127], [-4.562, 7.446, 23.127], [-2.086, 4.015, 23.127], [-7.038, 5.73, 23.127], [-11.989, 7.446, 23.127], [-9.514, 4.015, 23.127], [-14.465, 5.73, 23.127], [-5.8, 6.588, 25.182], [-3.324, 8.303, 25.182], [-8.276, 4.873, 25.182], [-13.227, 6.588, 25.182], [-10.752, 8.303, 25.182], [-15.703, 4.873, 25.182], [-3.324, 5.73, 25.182], [-15.703, 7.446, 25.182], [-5.8, 4.015, 25.182], [-10.751, 5.73, 25.182], [-8.276, 7.446, 25.182], [-13.227, 4.015, 25.182]]}, "work_of_adhesion_is_capped": "The calculated work to part is larger than the metal's own work of cohesion, so the work of adhesion is the latter. The work to part is the interface's, and a margin of under about 0.1 J/m² doesn't settle which would break first.", "notes_on_the_results": {"known_limit": "The work to part is the strained film's, while the metal's surface energy is the unstrained one. The contact angle, the cap on the work of adhesion and any interface energy therefore mix the two, and may be biased where the strain changes the film's area by over 5%, as it does in this cell. The size of that bias wasn't calculated. ", "warnings": ["The first layer's atoms have moved sideways against one another by 0.7 Å in rms, so that layer has turned or rearranged under the rest of the film, and the results are for that structure. In PET-MAD this placing takes 3.88 J/m² to part, against a median of 3.87 for all 16."]}, "run_times": ["search of a film's placings with PET-MAD (128 atoms): 96 s on 16 vCPUs (AMD EPYC).", "r²SCAN+rVV10 relaxation of a slab, 5 runs (48 to 128 atoms): 56 to 2,193 s each on 16 vCPUs (Intel Xeon)."]}